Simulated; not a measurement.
{"material": "amorphous SiO₂/largely crystalline HfO₂ with an oxide layer of 50% Tc and 50% Yb", "family": "dipole layers between amorphous silica and largely crystalline hafnia", "design": {"dopant": "Tc", "codopant": "Yb", "share": 50}, "added_cations_1e14_per_cm2": {"Tc": 3.63, "Yb": 3.63}, "method": "Learned potentials made this structure. NEP89 quenched the two films, and PET-MAD relaxed them, and then, with every mass set to 25 u, melted the middle of the stack at 5000 K, held it at 3200 K for 4.5 ps, cooled it to 1400 K in 9 ps and then to 100 K, and relaxed it. r²SCAN in VASP at 420 eV (PAW, Γ point, dipole correction) then relaxed it for up to 12 steps, towards 0.12 eV/Å. Atoms tagged 0 stayed where the potentials put them, and those tagged 2 moved as one body. A threshold shift is the vacuum step of a blank, which is the same stack with a layer of HfO₂, less this stack's. The learned potential is poor for open 4f shells, so it melted Lu in place of Yb, and only the DFT relaxation tells the two apart. There Yb is trivalent, with its 4f electrons held in the core, so their levels are left out of the gap. In trials with Tc alone, no chain of bonds joined the silica to the hafnia in 8 of 11 cells. The shift of such a cell is that of two separate faces with the oxide between them, and not of a bonded gate stack. Our DFT code has no PAW file of Eu, Gd or Yb with 4f in the core, so VASP calculated these cells. The undoped ones are our DFT code's.", "check_against_measurements": "This method missed its check: for six elements, differences between mean shifts were 0.32 V off, where 0.25 was allowed and predicting no change gives 0.44. That supports a large change's direction, and not its size. The other quantities are unchecked. No measured shift was compared for Tc. No measured shift was compared for Yb.", "limits": "There is no silicon channel, gate metal or fixed charge, and the layer was put at the interface by hand. The potentials have no explicit long-range electrostatics. PET-MAD's energies favour large dipoles more than r²SCAN's do, so it probably exaggerates differences between layers. The slab's free faces can set its gap. The melt's height is fixed by an assumed volume for each oxide, which the added thickness mostly repeats.", "note": "This is one small glass. Its step scatters from glass to glass by 0.6 to 1.2 V, depending on the layer, so only the mean of many is a prediction. A state's shares are of its weight inside VASP's PAW spheres, and another division would give other shares.", "zero_of_the_shifts": "The blank only adds HfO₂ to HfO₂, which should shift nothing, yet its vacuum step lies 0.26 ± 0.05 V from that of the stack with no layer, for an unknown cause. So the zero of these shifts is unsure by about that much, and those from the blank were mostly more negative than the measured ones.", "r2SCAN": {"vacuum_step_hafnia_less_silica_eV": -2.012, "slab_gap_eV": 0.615, "highest_filled_state_shares": {"O": 0.96, "Si": 0.01, "Hf": 0.01, "Tc": 0.0, "Yb": 0.01}, "lowest_empty_state_shares": {"O": 0.35, "Si": 0.01, "Hf": 0.02, "Tc": 0.6, "Yb": 0.03}, "threshold_shift_V": 0.717, "largest_force_left_eV_per_angstrom": 0.376, "dopants": {"Tc": {"effective_coordination_number": 3.95, "oxygen_bond_angstrom": 1.718, "share_of_its_oxygens_on_Si": 0.06, "share_of_its_oxygens_on_Hf": 0.25}, "Yb": {"effective_coordination_number": 5.11, "oxygen_bond_angstrom": 2.201, "share_of_its_oxygens_on_Si": 0.33, "share_of_its_oxygens_on_Hf": 0.52}}, "Si_O_Si_bridges": 43, "oxygens_on_one_Si": 10, "O_O_bonds": 0}, "structure_from_the_learned_potentials": {"cell_angstrom": [10.5, 10.5, 31.0], "elements": "O O Si O O O O Si O O O Si O O O Si O Si Si O O O O O O O Si O Si Si O O O Si O O Si O Si O Si O O O O Si O O Si O Si O O O O Si O O Si O O Si Si O O Si Si O Si Si O O O O Hf O O O O O O O O O Hf Hf O Hf Hf O O Hf O Hf O O O Hf O Hf Hf O O O O O O Hf Hf O O O Hf Hf O O Hf O Hf O O Hf O O O Hf O O O O Hf Hf O Hf O O O Hf O O O O Hf Hf O Tc Yb O O Yb O O O O O O O O Tc Yb O O O Tc O O O O Yb O Tc O", "tags": "1000100110000110010010110010011010101111100110011111001110000100111100112212111222122212111221121121212122212211121212112222122111122211211121211111111111111111111111111111", "positions_angstrom": [[6.541, 9.387, 9.933], [10.329, 9.98, 5.634], [3.38, 1.358, 6.338], [6.757, 5.049, 8.532], [0.846, 9.254, 10.054], [6.169, 8.656, 5.834], [4.841, 9.188, 8.017], [4.959, 8.681, 12.198], [8.866, 1.693, 12.997], [3.032, 5.545, 5.409], [8.821, 7.913, 5.71], [7.364, 7.682, 6.378], [7.902, 3.769, 6.562], [2.14, 6.19, 13.965], [2.814, 2.363, 10.464], [0.332, 0.782, 6.453], [10.494, 8.426, 7.743], [3.997, 2.13, 9.381], [10.331, 9.633, 8.832], [9.469, 2.91, 8.559], [1.404, 4.205, 11.839], [4.723, 3.605, 9.159], [6.047, 5.213, 10.967], [4.857, 0.831, 9.862], [10.488, 4.592, 6.854], [1.016, 7.548, 5.444], [1.223, 5.626, 10.907], [3.54, 8.05, 6.072], [9.413, 3.357, 6.998], [7.049, 6.401, 11.585], [10.05, 6.757, 21.521], [0.295, 0.471, 8.056], [9.232, 3.769, 11.154], [10.304, 8.426, 6.112], [7.476, 0.305, 16.234], [1.853, 0.997, 6.017], [0.421, 8.559, 11.475], [1.574, 8.485, 12.596], [1.952, 2.628, 11.81], [7.905, 7.111, 10.386], [9.773, 0.861, 11.956], [9.912, 2.078, 6.13], [6.963, 6.157, 6.074], [7.129, 2.9, 9.951], [1.021, 4.973, 9.421], [3.625, 4.202, 6.176], [1.872, 6.428, 7.575], [2.859, 2.546, 13.194], [7.692, 8.394, 9.45], [4.235, 8.884, 10.71], [6.145, 4.182, 9.729], [8.811, 2.612, 15.661], [3.558, 1.579, 7.944], [3.666, 2.724, 5.486], [9.185, 1.228, 10.469], [5.025, 9.73, 9.566], [6.213, 7.652, 12.176], [4.324, 0.111, 5.87], [2.386, 6.914, 6.091], [5.187, 4.408, 6.543], [7.48, 7.823, 7.977], [2.562, 7.193, 12.808], [4.714, 9.126, 6.415], [2.556, 3.998, 7.399], [3.96, 7.87, 13.179], [6.042, 1.122, 16.236], [8.766, 2.728, 10.024], [5.177, 10.153, 12.815], [6.7, 4.818, 6.92], [1.29, 4.928, 7.811], [2.606, 6.371, 11.359], [8.877, 9.457, 9.404], [6.334, 5.6, 25.526], [1.084, 8.354, 23.766], [4.533, 5.549, 21.303], [1.076, 5.626, 23.574], [0.72, 1.446, 19.756], [1.088, 2.455, 15.848], [10.249, 4.173, 13.939], [4.588, 8.356, 23.754], [4.587, 0.381, 23.569], [6.335, 0.35, 25.522], [6.536, 3.809, 17.306], [2.832, 5.601, 25.52], [9.837, 9.474, 24.063], [8.083, 1.637, 25.159], [4.451, 2.664, 20.193], [8.083, 6.886, 25.156], [0.97, 0.288, 21.411], [6.512, 9.256, 18.034], [2.584, 5.659, 17.84], [4.584, 1.639, 25.153], [4.583, 3.104, 23.764], [4.742, 0.988, 21.577], [6.351, 4.805, 21.919], [9.834, 8.039, 25.591], [7.067, 4.606, 14.718], [7.982, 0.521, 21.368], [6.332, 8.041, 25.578], [4.302, 10.415, 18.009], [4.584, 6.891, 25.148], [7.871, 7.193, 20.101], [6.332, 2.791, 25.587], [6.071, 6.386, 16.711], [1.08, 3.102, 23.763], [9.831, 5.597, 25.526], [8.09, 8.351, 23.766], [9.808, 8.202, 20.209], [9.83, 4.221, 24.056], [9.831, 2.789, 25.584], [8.183, 1.747, 19.66], [9.709, 9.525, 21.832], [8.183, 5.633, 21.375], [2.831, 4.222, 24.056], [9.754, 1.576, 21.777], [2.838, 8.04, 25.577], [1.152, 5.399, 21.444], [9.838, 0.348, 25.535], [9.756, 2.903, 20.244], [2.897, 4.43, 21.967], [2.832, 2.79, 25.583], [2.837, 9.473, 24.052], [8.09, 0.375, 23.578], [4.585, 5.626, 23.57], [2.783, 9.6, 21.996], [1.082, 1.637, 25.155], [2.839, 0.349, 25.52], [5.775, 1.432, 17.821], [6.501, 1.939, 21.505], [4.931, 7.475, 20.87], [8.655, 3.787, 13.084], [6.334, 4.222, 24.058], [8.081, 3.098, 23.763], [1.081, 6.888, 25.155], [9.823, 4.295, 21.906], [8.621, 9.784, 19.451], [8.082, 5.625, 23.574], [2.51, 2.485, 19.694], [6.346, 9.929, 21.942], [2.626, 1.55, 21.465], [1.08, 0.379, 23.574], [4.358, 4.495, 15.545], [6.341, 9.474, 24.052], [3.206, 8.507, 20.36], [1.128, 4.02, 19.962], [10.086, 2.182, 16.662], [1.706, 4.272, 14.373], [8.904, 8.411, 17.042], [9.872, 9.707, 12.088], [4.364, 1.077, 13.966], [3.923, 8.437, 18.435], [1.54, 7.933, 16.691], [4.727, 0.106, 15.934], [0.808, 1.498, 11.965], [8.244, 4.336, 19.905], [4.453, 10.312, 20.023], [5.874, 2.123, 14.996], [2.521, 6.65, 20.744], [8.198, 9.786, 17.631], [5.898, 7.239, 18.932], [9.804, 0.537, 17.228], [5.317, 5.239, 19.499], [0.121, 6.783, 18.802], [1.16, 6.454, 17.386], [0.145, 6.893, 11.173], [10.013, 3.228, 18.018], [1.153, 9.142, 20.054], [0.433, 5.439, 16.207], [6.437, 3.111, 19.516], [7.968, 5.647, 12.632], [5.976, 4.797, 16.02], [2.895, 1.253, 18.161]]}, "structure_after_r2SCAN": {"cell_angstrom": [10.5, 10.5, 31.0], "elements": "O O Si O O O O Si O O O Si O O O Si O Si Si O O O O O O O Si O Si Si O O O Si O O Si O Si O Si O O O O Si O O Si O Si O O O O Si O O Si O O Si Si O O Si Si O Si Si O O O O Hf O O O O O O O O O Hf Hf O Hf Hf O O Hf O Hf O O O Hf O Hf Hf O O O O O O Hf Hf O O O Hf Hf O O Hf O Hf O O Hf O O O Hf O O O O Hf Hf O Hf O O O Hf O O O O Hf Hf O Tc Yb O O Yb O O O O O O O O Tc Yb O O O Tc O O O O Yb O Tc O", "tags": "1000100110000110010010110010011010101111100110011111001110000100111100112212111222122212111221121121212122212211121212112222122111122211211121211111111111111111111111111111", "positions_angstrom": [[6.536, 9.361, 9.945], [10.329, 9.98, 5.634], [3.38, 1.358, 6.338], [6.757, 5.049, 8.532], [0.842, 9.26, 10.068], [6.169, 8.656, 5.834], [4.841, 9.188, 8.017], [4.923, 8.641, 12.182], [8.839, 1.682, 12.979], [3.032, 5.545, 5.409], [8.821, 7.913, 5.71], [7.364, 7.682, 6.378], [7.902, 3.769, 6.562], [2.094, 6.128, 13.932], [2.783, 2.357, 10.409], [0.332, 0.782, 6.453], [10.494, 8.426, 7.743], [4.002, 2.128, 9.367], [10.331, 9.633, 8.832], [9.469, 2.91, 8.559], [1.362, 4.168, 11.825], [4.723, 3.605, 9.159], [6.042, 5.189, 10.981], [4.853, 0.824, 9.865], [10.488, 4.592, 6.854], [1.016, 7.548, 5.444], [1.179, 5.605, 10.892], [3.54, 8.05, 6.072], [9.413, 3.357, 6.998], [7.03, 6.377, 11.611], [10.008, 6.196, 21.264], [0.295, 0.471, 8.056], [9.211, 3.756, 11.151], [10.304, 8.426, 6.112], [7.373, -0.137, 15.939], [1.853, 0.997, 6.017], [0.38, 8.542, 11.466], [1.529, 8.454, 12.598], [1.905, 2.587, 11.736], [7.885, 7.086, 10.413], [9.721, 0.838, 11.924], [9.912, 2.078, 6.13], [6.963, 6.157, 6.074], [7.114, 2.892, 9.936], [1.001, 4.953, 9.415], [3.625, 4.202, 6.176], [1.872, 6.428, 7.575], [2.811, 2.458, 13.118], [7.691, 8.367, 9.458], [4.221, 8.864, 10.695], [6.143, 4.181, 9.722], [8.726, 2.334, 15.585], [3.558, 1.579, 7.944], [3.666, 2.724, 5.486], [9.132, 1.213, 10.448], [5.026, 9.722, 9.559], [6.185, 7.632, 12.192], [4.324, 0.111, 5.87], [2.386, 6.914, 6.091], [5.187, 4.408, 6.543], [7.48, 7.823, 7.977], [2.516, 7.152, 12.792], [4.714, 9.126, 6.415], [2.556, 3.998, 7.399], [3.912, 7.839, 13.16], [5.941, 0.678, 16.18], [8.746, 2.723, 10.004], [5.132, 10.11, 12.826], [6.7, 4.818, 6.92], [1.29, 4.928, 7.811], [2.566, 6.35, 11.336], [8.889, 9.419, 9.433], [6.251, 5.059, 25.408], [1.001, 7.813, 23.647], [4.456, 5.038, 21.23], [0.993, 5.086, 23.456], [0.672, 0.905, 19.696], [0.993, 2.092, 15.521], [10.174, 4.164, 14.022], [4.505, 7.815, 23.635], [4.504, -0.16, 23.45], [6.252, -0.191, 25.403], [6.387, 3.271, 17.241], [2.749, 5.061, 25.402], [9.754, 8.933, 23.945], [8.0, 1.096, 25.04], [4.371, 2.139, 20.088], [8.0, 6.345, 25.037], [0.91, -0.254, 21.311], [6.686, 8.409, 17.526], [2.694, 5.752, 18.224], [4.501, 1.098, 25.034], [4.5, 2.564, 23.645], [4.63, 0.495, 21.489], [6.288, 4.307, 21.812], [9.751, 7.498, 25.472], [6.883, 4.167, 14.591], [7.862, 0.136, 21.408], [6.249, 7.5, 25.459], [4.127, 10.006, 17.914], [4.501, 6.35, 25.029], [7.799, 6.714, 19.968], [6.249, 2.25, 25.469], [5.919, 5.793, 16.626], [0.997, 2.561, 23.644], [9.748, 5.056, 25.408], [8.007, 7.81, 23.647], [9.727, 7.696, 20.057], [9.746, 3.68, 23.937], [9.748, 2.248, 25.465], [8.131, 1.125, 19.63], [9.54, 9.042, 21.587], [8.124, 5.098, 21.237], [2.748, 3.681, 23.937], [9.717, 1.085, 21.716], [2.754, 7.5, 25.458], [1.093, 4.861, 21.365], [9.754, -0.192, 25.416], [9.699, 2.343, 20.133], [2.83, 3.856, 21.84], [2.749, 2.249, 25.464], [2.754, 8.932, 23.933], [8.007, -0.166, 23.459], [4.502, 5.085, 23.452], [2.731, 9.074, 21.889], [0.999, 1.096, 25.036], [2.756, -0.192, 25.401], [5.788, 0.789, 17.812], [6.384, 1.492, 21.476], [4.868, 6.938, 20.725], [8.632, 3.769, 13.073], [6.251, 3.681, 23.939], [7.998, 2.557, 23.645], [0.998, 6.347, 25.036], [9.743, 3.778, 21.798], [8.957, 9.084, 18.593], [7.998, 5.084, 23.455], [2.42, 1.998, 19.662], [6.267, 9.445, 21.806], [2.542, 1.029, 21.407], [0.997, -0.162, 23.455], [4.154, 4.021, 15.51], [6.258, 8.933, 23.934], [3.166, 7.987, 20.266], [1.041, 3.524, 19.849], [10.054, 1.72, 16.39], [1.694, 4.172, 14.235], [8.905, 7.925, 16.098], [9.831, 9.689, 12.09], [4.144, 0.911, 13.969], [3.975, 8.02, 18.346], [1.622, 7.599, 16.53], [4.614, -0.284, 15.869], [0.757, 1.468, 11.902], [8.181, 3.78, 19.794], [4.305, 9.862, 19.917], [5.692, 1.848, 15.109], [2.468, 6.186, 20.87], [8.184, 9.095, 17.017], [5.805, 6.657, 18.804], [9.812, -0.004, 16.609], [5.277, 4.694, 19.431], [-0.019, 6.441, 18.488], [1.311, 6.179, 17.356], [0.111, 6.878, 11.162], [10.048, 2.501, 17.921], [1.106, 8.582, 19.978], [1.0, 4.862, 16.3], [6.354, 2.58, 19.436], [7.91, 5.617, 12.702], [5.808, 4.215, 15.925], [2.778, 0.87, 18.046]]}, "run_times": ["melt and quench of 2 cells with the learned potential PET-MAD, 64 runs (172 atoms): 3,918 to 6,129 s each on 4 vCPUs (AMD EPYC).", "r²SCAN relaxation in VASP, 125 runs (172 atoms): 1,512 to 23,569 s each on 16 vCPUs (AMD EPYC, Intel Xeon).", "HSE06 single point in VASP, 4 runs (172 atoms): 1,584 to 2,868 s each on 16 vCPUs (AMD EPYC).", "r²SCAN relaxation in VASP, with no result as it passed its time limit, 2 runs: 24,004 s each on 16 vCPUs (AMD EPYC)."]}